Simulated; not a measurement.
{"formula": "LaAl2Ge2", "space_group": "P-3m1", "property": "electron–phonon coupling and superconductivity", "method": {"name": "Harmonic phonons and their coupling to the electrons by linear response in r²SCAN, without spin–orbit coupling, and then the isotropic Eliashberg equations, with an assumed μ* of 0.13, the conventional value (arXiv:cond-mat/9604124), which we take at the phonons' root mean square energy", "program": "dft", "known_error": "In our tests on 39 superconductors it gave 0.3 to 5.5 times the measured transition temperature, and typically 1.3 times, on 20 its λ was typically 1.5 times the value inferred from experiment, and a few metals that hardly superconduct, or don't, got transitions of up to 12 K."}, "notes": ["The mesh of phonons stands for a supercell 13 Å wide. The electrons' smearing of 0.4 eV, with which the phonons were calculated, can hide a weak charge-density wave. For the sums over the Fermi surface, the phonons and their coupling were interpolated onto a much denser mesh.", "A transition temperature of zero means that none was found down to 0.1 K.", "Our own script gets the gap at 0 K, which is Δ and not 2Δ, from the isotropic transition by Mitrović's fit, the coherence length from that gap, and the penetration depth from λ and the plasma energy, as means over directions for a crystal without defects."], "caution": "Some of these results are doubtful; see the notes after them.", "structure": {"cell": {"a": 4.285, "c": 7.07}, "sites": [["La", "1a", 0, 0, 0], ["Al", "2d", "1/3", "2/3", 0.3644], ["Ge", "2d", "1/3", "2/3", 0.7271]], "relaxed_in": "r²SCAN", "starting_structure": "a measured one from the Crystallography Open Database"}, "values": {"electron_phonon_coupling_lambda": 0.38, "lambda_by_the_element_that_moves": {"La": 0.12, "Al": 0.11, "Ge": 0.15}, "three_lowest_branches_share_of_lambda_percent": 39, "most_strongly_coupled_share_of_the_zone_that_gives_half_of_lambda_percent": 42, "superconducting_temperature_K": 0.16, "superconducting_temperature_at_other_mu_star_K": {"0.10": 0.43, "0.16": 0}, "superconducting_temperature_anisotropic_K": 0.2, "superconducting_temperature_by_mcmillans_formula_K": 0.19, "superconducting_temperature_by_allen_and_dynes_formula_K": 0.2, "superconducting_gap_meV": 0.025, "london_penetration_depth_nm": 53, "coherence_length_nm": 4300, "sommerfeld_coefficient_with_phonon_enhancement_mJ_per_K2_per_mol_of_formula_units": 5.7, "states_of_both_spins_at_fermi_level_per_eV_per_atom": 0.35, "plasma_energy_eV": 4.4, "root_mean_square_fermi_speed_1e6_m_per_s": 0.69, "coupling_weighted_logarithmic_mean_phonon_energy_meV": 15, "coupling_weighted_root_mean_square_phonon_energy_meV": 20, "lambda_times_mean_square_phonon_energy_meV2": 150, "phonon_energy_below_which_half_of_lambda_lies_meV": 14, "highest_phonon_energy_meV": 38}, "measured": ["The measured Sommerfeld coefficient is 5 mJ/K² per mole of formula units, below about 8 K, from the heat capacity (Matin et al., AIP Advances, 2018).", "A measured coefficient includes the enhancement of the electrons' mass by phonons and by spin fluctuations."], "ground_state": {"method": "r²SCAN", "program": "dft", "energy_above_hull_meV_per_atom": 0, "magnetic_order": "none"}, "notes_on_the_results": {"notes": ["The anisotropic transition temperature is from equations that let the gap vary over the Fermi surface, and follow the density of states away from the Fermi level. At a quarter of that temperature, the middle 90% of the states at the Fermi level have gaps of 0.019 to 0.035 meV, a spread of 56% of their mean. With a transition under 1 K, that spread is unsure, and isn't among the values.", "With an eighth of the points on the mesh for the Fermi surface, λ comes out 4% lower, and the transition within 0.1 K. The full mesh's density of states is within 3% of the converged one. The phonons' own mesh wasn't refined. At q = (0.5, 0, 0) and q = (0.5, 0, 0.5) in the reciprocal axes of the cell that is given, where a distortion would double the primitive cell, the phonons are merely interpolated, so an instability there could be missed."]}, "run_times": {"this_property": ["r²SCAN single point, 2 runs (5 atoms): 5 s (108 k-points) and 12 s (972 k-points) on 4 vCPUs (AMD EPYC).", "r²SCAN relaxation (5 atoms, 450 k-points, 3 steps): 10 s on 4 vCPUs (AMD EPYC).", "r²SCAN DFPT electron–phonon coupling with its ground state, Boltzmann resistivity and Eliashberg equations (5 atoms, 486 k-points, 18-point q-mesh, 9,216-point fine k- and q-mesh): 22 min on 60 vCPUs (Intel Xeon).", "Together these used 22 vCPU-hours."]}}